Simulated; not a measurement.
{"series": "Core levels of the products of the adsorption of SiH3(NSi2H6) on the metals, nitrides and oxides that meet in selective deposition", "what_changes": "the surface", "about": "These values are gathered from the members' own records, and the series may have further members that aren't given here. A pair of members is compared in the methods that have both. The methods disagree on it if two put it in opposite orders, each by more than any stated margin, and it's otherwise too close to tell if one is within that margin. Signs are counted likewise. A percentage is null where the mean size is within the margin. Agreement between methods doesn't show that they're right.", "quantities": [{"quantity": "Si 2p3/2 binding energy from the Fermi level, in eV", "methods_and_checks": ["Plane-wave PAW DFT in VASP 6.6.1, as the difference of total energies with and without a core hole, corrected on a surface for the hole's periodic images. Each functional takes the same structure, which r²SCAN+rVV10 in our DFT code relaxed, mostly from a learned potential's proposal. Each element's binding energies are tied to one measured line, so the functionals' agreement on their size shows little, and it's their changes between members that test them. The runs have a frozen core, and on our test molecules r²SCAN's 2p shifts of Al, Si, P and S were on average 6 to 7% larger than all-electron PySCF's, by up to 0.6 eV, and some metals' were off by as large a share or more. A small shift whose initial- and final-state parts nearly cancel can be off by a larger one. A member with unlike atoms of an element gives the sort that its note names. Unless the quantity names an element, that atom can be of another element from one member to the next, as the one that binds comes first. Outside metals each face has its own zero, its vacuum level, so a change of binding energy between faces includes that of their potentials, and spectra wouldn't show it as it stands. Members can differ in their site and coverage, and their own records have the known errors."], "members": [{"member": "bare Co(0001)", "note": "2p3/2 of Si in H8NSi3, bonded to 2 H and N, and to 3 Co of the surface; its sort is unchecked against measurements", "r²SCAN": 100.03, "RPBE": 100.08, "PBEsol": 100.09}, {"member": "bare Ru(0001)", "note": "2p3/2 of Si in H6NSi3, bonded to 2 H and N, and to 2 Ru of the surface; its sort is unchecked against measurements", "r²SCAN": 99.96, "RPBE": 99.98, "PBEsol": 100.01}, {"member": "Ru(0001), with a quarter layer of O in hcp hollows (2×2)", "note": "2p3/2 of Si in H4NSi3, bonded to H and N, and to O and 2 Ru of the surface; its sort is unchecked against measurements", "r²SCAN": 100.98, "RPBE": 100.94, "PBEsol": 100.94}, {"member": "bare Mo(110)", "note": "2p3/2 of Si in H7NSi3, bonded to 2 H and N, and to 2 Mo of the surface; its own record has a doubt; its sort is unchecked against measurements", "r²SCAN": 100.07, "RPBE": 100.1, "PBEsol": 100.12}, {"member": "Mo(110), with half a layer of O in threefold hollows (2×1)", "note": "2p3/2 of Si in H6NSi3, bonded to 2 H and N, and to Mo of the surface; its sort is unchecked against measurements", "r²SCAN": 99.88, "RPBE": 99.95, "PBEsol": 99.96}, {"member": "bare W(110)", "note": "2p3/2 of Si in H8NSi3, bonded to 3 H and N, and to 2 W of the surface; its sort is unchecked against measurements", "r²SCAN": 100.5, "RPBE": 100.49, "PBEsol": 100.48}, {"member": "bare TiN(100)", "note": "2p3/2 of Si in H9NSi3, bonded to 2 H and N, and to N of the surface; its sort is unchecked against measurements", "r²SCAN": 101.9, "RPBE": 101.76, "PBEsol": 101.69}], "agreement": {"margin": 0.1, "all methods": {"on_each_member's_sign": {"agree": 7, "disagree": 0}, "on_each_pair's_order": {"agree": 18, "disagree": 0, "too_close_to_tell": 3}}, "RPBE against r²SCAN": {"on_each_member's_sign": {"agree": 7, "disagree": 0}, "on_each_pair's_order": {"agree": 18, "disagree": 0, "too_close_to_tell": 3}, "mean_difference": -0.00286, "mean_absolute_difference_as_percent_of_the_mean_size": 0.1, "mean_absolute_difference_in_changes_between_members_as_percent_of_their_mean_size": 9.9}, "PBEsol against r²SCAN": {"on_each_member's_sign": {"agree": 7, "disagree": 0}, "on_each_pair's_order": {"agree": 18, "disagree": 0, "too_close_to_tell": 3}, "mean_difference": -0.00429, "mean_absolute_difference_as_percent_of_the_mean_size": 0.1, "mean_absolute_difference_in_changes_between_members_as_percent_of_their_mean_size": 13.3}}}, {"quantity": "shift from free SiH3(NSi2H6)'s Si bonded to 3 H and N, in eV", "methods_and_checks": ["Plane-wave PAW DFT in VASP 6.6.1, as the difference of total energies with and without a core hole, corrected on a surface for the hole's periodic images. Each functional takes the same structure, which r²SCAN+rVV10 in our DFT code relaxed, mostly from a learned potential's proposal. Each element's binding energies are tied to one measured line, so the functionals' agreement on their size shows little, and it's their changes between members that test them. The runs have a frozen core, and on our test molecules r²SCAN's 2p shifts of Al, Si, P and S were on average 6 to 7% larger than all-electron PySCF's, by up to 0.6 eV, and some metals' were off by as large a share or more. A small shift whose initial- and final-state parts nearly cancel can be off by a larger one. A member with unlike atoms of an element gives the sort that its note names. Unless the quantity names an element, that atom can be of another element from one member to the next, as the one that binds comes first. Outside metals each face has its own zero, its vacuum level, so a change of binding energy between faces includes that of their potentials, and spectra wouldn't show it as it stands. Members can differ in their site and coverage, and their own records have the known errors."], "members": [{"member": "bare Co(0001)", "note": "2p3/2 of Si in H8NSi3, bonded to 2 H and N, and to 3 Co of the surface; counted from free SiH3(NSi2H6)'s Si bonded to 3 H and N; its sort is unchecked against measurements", "r²SCAN": -2.11, "RPBE": -2.22, "PBEsol": -1.91}, {"member": "bare Ru(0001)", "note": "2p3/2 of Si in H6NSi3, bonded to 2 H and N, and to 2 Ru of the surface; counted from free SiH3(NSi2H6)'s Si bonded to 3 H and N; its sort is unchecked against measurements", "r²SCAN": -2.15, "RPBE": -2.23, "PBEsol": -1.92}, {"member": "Ru(0001), with a quarter layer of O in hcp hollows (2×2)", "note": "2p3/2 of Si in H4NSi3, bonded to H and N, and to O and 2 Ru of the surface; counted from free SiH3(NSi2H6)'s Si bonded to 3 H and N; its sort is unchecked against measurements", "r²SCAN": -0.97, "RPBE": -1.12, "PBEsol": -0.86}, {"member": "bare Mo(110)", "note": "2p3/2 of Si in H7NSi3, bonded to 2 H and N, and to 2 Mo of the surface; counted from free SiH3(NSi2H6)'s Si bonded to 3 H and N; its own record has a doubt; its sort is unchecked against measurements", "r²SCAN": -2.45, "RPBE": -2.54, "PBEsol": -2.25}, {"member": "Mo(110), with half a layer of O in threefold hollows (2×1)", "note": "2p3/2 of Si in H6NSi3, bonded to 2 H and N, and to Mo of the surface; counted from free SiH3(NSi2H6)'s Si bonded to 3 H and N; its sort is unchecked against measurements", "r²SCAN": -2.19, "RPBE": -2.23, "PBEsol": -1.99}, {"member": "bare W(110)", "note": "2p3/2 of Si in H8NSi3, bonded to 3 H and N, and to 2 W of the surface; counted from free SiH3(NSi2H6)'s Si bonded to 3 H and N; its sort is unchecked against measurements", "r²SCAN": -1.74, "RPBE": -1.91, "PBEsol": -1.71}, {"member": "bare TiN(100)", "note": "2p3/2 of Si in H9NSi3, bonded to 2 H and N, and to N of the surface; counted from free SiH3(NSi2H6)'s Si bonded to 3 H and N; its sort is unchecked against measurements", "r²SCAN": -2.55, "RPBE": -2.7, "PBEsol": -2.51}], "agreement": {"margin": 0.1, "all methods": {"on_each_member's_sign": {"agree": 7, "disagree": 0}, "on_each_pair's_order": {"agree": 17, "disagree": 0, "too_close_to_tell": 4}}, "RPBE against r²SCAN": {"on_each_member's_sign": {"agree": 7, "disagree": 0}, "on_each_pair's_order": {"agree": 17, "disagree": 0, "too_close_to_tell": 4}, "mean_difference": -0.113, "mean_absolute_difference_as_percent_of_the_mean_size": 5.6, "mean_absolute_difference_in_changes_between_members_as_percent_of_their_mean_size": 9.5}, "PBEsol against r²SCAN": {"on_each_member's_sign": {"agree": 7, "disagree": 0}, "on_each_pair's_order": {"agree": 17, "disagree": 0, "too_close_to_tell": 4}, "mean_difference": 0.144, "mean_absolute_difference_as_percent_of_the_mean_size": 7.1, "mean_absolute_difference_in_changes_between_members_as_percent_of_their_mean_size": 16.2}}}, {"quantity": "N 1s binding energy from the Fermi level, in eV", "methods_and_checks": ["Plane-wave PAW DFT in VASP 6.6.1, as the difference of total energies with and without a core hole, corrected on a surface for the hole's periodic images. Each functional takes the same structure, which r²SCAN+rVV10 in our DFT code relaxed, mostly from a learned potential's proposal. Each element's binding energies are tied to one measured line, so the functionals' agreement on their size shows little, and it's their changes between members that test them. The runs have a frozen core, and on our test molecules r²SCAN's 2p shifts of Al, Si, P and S were on average 6 to 7% larger than all-electron PySCF's, by up to 0.6 eV, and some metals' were off by as large a share or more. A small shift whose initial- and final-state parts nearly cancel can be off by a larger one. A member with unlike atoms of an element gives the sort that its note names. Unless the quantity names an element, that atom can be of another element from one member to the next, as the one that binds comes first. Outside metals each face has its own zero, its vacuum level, so a change of binding energy between faces includes that of their potentials, and spectra wouldn't show it as it stands. Members can differ in their site and coverage, and their own records have the known errors."], "members": [{"member": "bare Co(0001)", "note": "1s of N in H8NSi3, bonded to 3 Si, and to Co of the surface; its sort is unchecked against measurements", "r²SCAN": 397.2, "RPBE": 397.24, "PBEsol": 397.39}, {"member": "bare Ru(0001)", "note": "1s of N in H6NSi3, bonded to 3 Si, and to Ru of the surface; its sort is unchecked against measurements", "r²SCAN": 397.22, "RPBE": 397.28, "PBEsol": 397.46}, {"member": "Ru(0001), with a quarter layer of O in hcp hollows (2×2)", "note": "1s of N in H4NSi3, bonded to 3 Si, and to 2 Ru of the surface; its sort is unchecked against measurements", "r²SCAN": 397.3, "RPBE": 397.37, "PBEsol": 397.58}, {"member": "bare Mo(110)", "note": "1s of N in H7NSi3, bonded to 3 Si, and to Mo of the surface; its own record has a doubt; its sort is unchecked against measurements", "r²SCAN": 397.26, "RPBE": 397.3, "PBEsol": 397.47}, {"member": "Mo(110), with half a layer of O in threefold hollows (2×1)", "note": "1s of N in H6NSi3, bonded to 3 Si; its sort is unchecked against measurements", "r²SCAN": 397.62, "RPBE": 397.65, "PBEsol": 397.78}, {"member": "bare W(110)", "note": "1s of N in H8NSi3, bonded to 3 Si, and to W of the surface; its sort is unchecked against measurements", "r²SCAN": 397.37, "RPBE": 397.4, "PBEsol": 397.58}, {"member": "bare TiN(100)", "note": "1s of N in H9NSi3, bonded to 3 Si, and to Ti of the surface; its sort is unchecked against measurements", "r²SCAN": 398.2, "RPBE": 398.12, "PBEsol": 398.24}], "agreement": {"margin": 0.1, "all methods": {"on_each_member's_sign": {"agree": 7, "disagree": 0}, "on_each_pair's_order": {"agree": 13, "disagree": 0, "too_close_to_tell": 8}}, "RPBE against r²SCAN": {"on_each_member's_sign": {"agree": 7, "disagree": 0}, "on_each_pair's_order": {"agree": 13, "disagree": 0, "too_close_to_tell": 8}, "mean_difference": 0.0271, "mean_absolute_difference_as_percent_of_the_mean_size": 0.0, "mean_absolute_difference_in_changes_between_members_as_percent_of_their_mean_size": 13.3}, "PBEsol against r²SCAN": {"on_each_member's_sign": {"agree": 7, "disagree": 0}, "on_each_pair's_order": {"agree": 14, "disagree": 0, "too_close_to_tell": 7}, "mean_difference": 0.19, "mean_absolute_difference_as_percent_of_the_mean_size": 0.0, "mean_absolute_difference_in_changes_between_members_as_percent_of_their_mean_size": 23.0}}}, {"quantity": "shift from free SiH3(NSi2H6)'s N bonded to 3 Si, in eV", "methods_and_checks": ["Plane-wave PAW DFT in VASP 6.6.1, as the difference of total energies with and without a core hole, corrected on a surface for the hole's periodic images. Each functional takes the same structure, which r²SCAN+rVV10 in our DFT code relaxed, mostly from a learned potential's proposal. Each element's binding energies are tied to one measured line, so the functionals' agreement on their size shows little, and it's their changes between members that test them. The runs have a frozen core, and on our test molecules r²SCAN's 2p shifts of Al, Si, P and S were on average 6 to 7% larger than all-electron PySCF's, by up to 0.6 eV, and some metals' were off by as large a share or more. A small shift whose initial- and final-state parts nearly cancel can be off by a larger one. A member with unlike atoms of an element gives the sort that its note names. Unless the quantity names an element, that atom can be of another element from one member to the next, as the one that binds comes first. Outside metals each face has its own zero, its vacuum level, so a change of binding energy between faces includes that of their potentials, and spectra wouldn't show it as it stands. Members can differ in their site and coverage, and their own records have the known errors."], "members": [{"member": "bare Co(0001)", "note": "1s of N in H8NSi3, bonded to 3 Si, and to Co of the surface; counted from free SiH3(NSi2H6)'s N bonded to 3 Si; its sort is unchecked against measurements", "r²SCAN": -1.66, "RPBE": -1.78, "PBEsol": -1.51}, {"member": "bare Ru(0001)", "note": "1s of N in H6NSi3, bonded to 3 Si, and to Ru of the surface; counted from free SiH3(NSi2H6)'s N bonded to 3 Si; its sort is unchecked against measurements", "r²SCAN": -1.6, "RPBE": -1.66, "PBEsol": -1.38}, {"member": "Ru(0001), with a quarter layer of O in hcp hollows (2×2)", "note": "1s of N in H4NSi3, bonded to 3 Si, and to 2 Ru of the surface; counted from free SiH3(NSi2H6)'s N bonded to 3 Si; its sort is unchecked against measurements", "r²SCAN": -1.36, "RPBE": -1.41, "PBEsol": -1.12}, {"member": "bare Mo(110)", "note": "1s of N in H7NSi3, bonded to 3 Si, and to Mo of the surface; counted from free SiH3(NSi2H6)'s N bonded to 3 Si; its own record has a doubt; its sort is unchecked against measurements", "r²SCAN": -1.98, "RPBE": -2.05, "PBEsol": -1.8}, {"member": "Mo(110), with half a layer of O in threefold hollows (2×1)", "note": "1s of N in H6NSi3, bonded to 3 Si; counted from free SiH3(NSi2H6)'s N bonded to 3 Si; its sort is unchecked against measurements", "r²SCAN": -1.16, "RPBE": -1.25, "PBEsol": -1.08}, {"member": "bare W(110)", "note": "1s of N in H8NSi3, bonded to 3 Si, and to W of the surface; counted from free SiH3(NSi2H6)'s N bonded to 3 Si; its sort is unchecked against measurements", "r²SCAN": -1.58, "RPBE": -1.71, "PBEsol": -1.51}, {"member": "bare TiN(100)", "note": "1s of N in H9NSi3, bonded to 3 Si, and to Ti of the surface; counted from free SiH3(NSi2H6)'s N bonded to 3 Si; its sort is unchecked against measurements", "r²SCAN": -2.96, "RPBE": -3.05, "PBEsol": -2.86}], "agreement": {"margin": 0.1, "all methods": {"on_each_member's_sign": {"agree": 7, "disagree": 0}, "on_each_pair's_order": {"agree": 17, "disagree": 0, "too_close_to_tell": 4}}, "RPBE against r²SCAN": {"on_each_member's_sign": {"agree": 7, "disagree": 0}, "on_each_pair's_order": {"agree": 18, "disagree": 0, "too_close_to_tell": 3}, "mean_difference": -0.0871, "mean_absolute_difference_as_percent_of_the_mean_size": 5.0, "mean_absolute_difference_in_changes_between_members_as_percent_of_their_mean_size": 5.7}, "PBEsol against r²SCAN": {"on_each_member's_sign": {"agree": 7, "disagree": 0}, "on_each_pair's_order": {"agree": 17, "disagree": 0, "too_close_to_tell": 4}, "mean_difference": 0.149, "mean_absolute_difference_as_percent_of_the_mean_size": 8.5, "mean_absolute_difference_in_changes_between_members_as_percent_of_their_mean_size": 12.9}}}, {"quantity": "shift from the substrate's own line, of a surface atom that the species has changed, in eV", "methods_and_checks": ["Plane-wave PAW DFT in VASP 6.6.1, as the difference of total energies with and without a core hole, corrected on a surface for the hole's periodic images. Each functional takes the same structure, which r²SCAN+rVV10 in our DFT code relaxed, mostly from a learned potential's proposal. Each element's binding energies are tied to one measured line, so the functionals' agreement on their size shows little, and it's their changes between members that test them. The runs have a frozen core, and on our test molecules r²SCAN's 2p shifts of Al, Si, P and S were on average 6 to 7% larger than all-electron PySCF's, by up to 0.6 eV, and some metals' were off by as large a share or more. A small shift whose initial- and final-state parts nearly cancel can be off by a larger one. A member with unlike atoms of an element gives the sort that its note names. Unless the quantity names an element, that atom can be of another element from one member to the next, as the one that binds comes first. Outside metals each face has its own zero, its vacuum level, so a change of binding energy between faces includes that of their potentials, and spectra wouldn't show it as it stands. Members can differ in their site and coverage, and their own records have the known errors."], "members": [{"member": "bare Co(0001)", "note": "2p3/2 of surface Co bonded to 9 Co, and to N and 3 Si of the species; its own record has a doubt; its sort is unchecked against measurements", "r²SCAN": 0.06, "RPBE": -0.01, "PBEsol": -0.02}, {"member": "bare Ru(0001)", "note": "3d5/2 of surface Ru bonded to 9 Ru, and to N and Si of the species; its sort is unchecked against measurements", "r²SCAN": -0.07, "RPBE": -0.06, "PBEsol": -0.07}, {"member": "Ru(0001), with a quarter layer of O in hcp hollows (2×2)", "note": "3d5/2 of surface Ru bonded to H and 9 Ru, and to N and Si of the species; its sort is unchecked against measurements", "r²SCAN": -0.08, "RPBE": -0.08, "PBEsol": -0.09}, {"member": "bare Mo(110)", "note": "3d5/2 of surface Mo bonded to 10 Mo, and to N of the species; its own record has a doubt; its sort is unchecked against measurements", "r²SCAN": -0.11, "RPBE": -0.12, "PBEsol": -0.12}, {"member": "Mo(110), with half a layer of O in threefold hollows (2×1)", "note": "3d5/2 of surface Mo bonded to H, O and 10 Mo, and to Si of the species; its sort is unchecked against measurements", "r²SCAN": 0.06, "RPBE": 0.04, "PBEsol": 0.02}, {"member": "bare W(110)", "note": "4f7/2 of surface W bonded to 10 W, and to N of the species; its sort is unchecked against measurements", "r²SCAN": -0.07, "RPBE": -0.08, "PBEsol": -0.07}, {"member": "bare TiN(100)", "note": "2p3/2 of surface Ti bonded to 5 N, and to N of the species; its sort is unchecked against measurements", "r²SCAN": -0.11, "RPBE": -0.13, "PBEsol": -0.14}], "agreement": {"margin": 0.1, "all methods": {"on_each_member's_sign": {"agree": 2, "disagree": 0, "too_close_to_tell": 5}, "on_each_pair's_order": {"agree": 4, "disagree": 0, "too_close_to_tell": 17}}, "RPBE against r²SCAN": {"on_each_member's_sign": {"agree": 2, "disagree": 0, "too_close_to_tell": 5}, "on_each_pair's_order": {"agree": 6, "disagree": 0, "too_close_to_tell": 15}, "mean_difference": -0.0171, "mean_absolute_difference_as_percent_of_the_mean_size": null, "mean_absolute_difference_in_changes_between_members_as_percent_of_their_mean_size": null}, "PBEsol against r²SCAN": {"on_each_member's_sign": {"agree": 2, "disagree": 0, "too_close_to_tell": 5}, "on_each_pair's_order": {"agree": 4, "disagree": 0, "too_close_to_tell": 17}, "mean_difference": -0.0243, "mean_absolute_difference_as_percent_of_the_mean_size": null, "mean_absolute_difference_in_changes_between_members_as_percent_of_their_mean_size": null}}}]}